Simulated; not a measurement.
{"formula": "Pt3Cu2Au", "space_group": "P-3m1", "property": "relaxed structure and formation energy", "method": {"name": "r²SCAN", "program": "dft", "known_error": "On alloys and other crystals with few anions or none in our tests, it missed measured formation enthalpies by 0.05 eV per atom and volumes by 1.5% on average. Its competing phases and elements may have used any of our builds. Put on one zero, their energies agreed within 0.13 meV per atom in nine of ten, but about one magnetic run in fifty ended in another state."}, "notes": ["A learned potential took the relaxation's first steps, and DFT finished it. No distortion of lower symmetry was looked for, except any that an order of spins or orbitals brings, so the crystal may be unstable against one.", "The values with spin–orbit coupling rest on a further run, with no atom moved. All the others leave it out.", "The hull is built from a list of measured and predicted phases of these elements, in the same method. Most of those were relaxed by a learned potential and then loosely by DFT, which in a few left the potential's cell as it was.", "In our tests the cohesive energies of 22 transition metals missed by 0.4 eV per atom on average, and a compound carries its elements' errors in proportion.", "The states at the Fermi level are averaged over about 0.1 eV.", "A label such as Pt1 counts that element's sites, in the structure's order.", "The formation energy is relative to fcc Pt, fcc Cu and fcc Au.", "Our list of phases has no other structure of this formula, so none was compared."], "values": {"formation_energy_eV_per_atom": -0.115, "energy_above_hull_meV_per_atom": 24, "cohesive_energy_eV_per_atom": 4.82, "band_gap_eV": 0.0, "states_at_fermi_level_per_eV_per_atom": 0.43, "unenhanced_sommerfeld_coefficient_mJ_per_K2_per_mol_of_atoms": 1.02, "density_g_per_cm3": 17.3, "volume_Å3_per_atom": 14.55, "magnetic_order": "none", "formation_energy_with_spin_orbit_eV_per_atom": -0.109, "band_gap_with_spin_orbit_eV": 0.0, "states_at_fermi_level_with_spin_orbit_per_eV_per_atom": 0.45, "dimensions_of_bonding": 3, "is_polar": false, "nearest_neighbours_Å": {"Pt–Cu": 2.62, "Au–Au": 2.76}, "neighbours": {"Pt1": "6 Cu at 2.63 Å and 6 Pt at 2.76 Å [cuboctahedron]", "Pt2": "3 Cu at 2.62 Å, 6 Pt at 2.76 Å and 3 Au at 2.93 Å [cuboctahedron]", "Cu": "6 Pt (3 at 2.62 and 3 at 2.63 Å) and 6 Cu at 2.76 Å [cuboctahedron]", "Au": "6 Au at 2.76 Å and 6 Pt at 2.93 Å [cuboctahedron]"}, "lowest_mixture_of_other_formulas": [{"formula": "PtCu", "space_group": "R-3m", "share_of_atoms": 0.5, "formation_energy_eV_per_atom": -0.184, "structure_is_from": "the Materials Project"}, {"formula": "Pt3Cu", "space_group": "Cmmm", "share_of_atoms": 0.333, "formation_energy_eV_per_atom": -0.141, "structure_is_from": "Alexandria"}, {"formula": "Au", "share_of_atoms": 0.167}], "energy_above_that_mixture_meV_per_atom": 24}, "structure": {"cell": {"a": 2.757, "c": 13.261}, "sites": [["Pt", "1a", 0, 0, 0], ["Pt", "2d", "1/3", "2/3", 0.3149], ["Cu", "2d", "1/3", "2/3", 0.8418], ["Au", "1b", 0, 0, 0.5]], "relaxed_in": "r²SCAN", "before_relaxation": {"source": "a calculated one from the Open Quantum Materials Database", "space_group": "P-3m1", "cell": {"a": 2.785, "c": 13.413}, "sites": [["Pt", "1a", 0, 0, 0], ["Pt", "2d", "1/3", "2/3", 0.317], ["Cu", "2d", "1/3", "2/3", 0.8405], ["Au", "1b", 0, 0, 0.5]]}}, "notes_on_the_results": {"notes": ["No lower state came from starting with parallel spins. The first, coarse run had moments, which died in the relaxation."]}, "run_times": {"relaxation_and_ground_state": ["The learned potential PET-MAD, first guess at the structure, which DFT may not use (6 atoms): 14 s on 4 vCPUs (AMD EPYC).", "r²SCAN single point, 5 runs (6 atoms): from 8 s (441 k-points, light settings) to 16 s (972 k-points) on 4 vCPUs (AMD EPYC), summing to 59 s.", "r²SCAN relaxation, 3 runs (6 atoms): from 9 s (576 k-points, spin-polarised, 4 steps) to 11 s (972 k-points, 5 steps) on 16 vCPUs (AMD EPYC), summing to 30 s.", "r²SCAN single point with band energies (6 atoms, 576 k-points, bands at 231 k-points): 22 s on 4 vCPUs (AMD EPYC).", "r²SCAN single point with density of states (6 atoms, 324 k-points, 2,592-point k-mesh for the density of states): 18 s on 4 vCPUs (AMD EPYC).", "r²SCAN+SOC single point with density of states (6 atoms, 324 k-points, 2,592-point k-mesh for the density of states): 20 s on 16 vCPUs (AMD EPYC).", "Together these used 21 vCPU-minutes."]}}